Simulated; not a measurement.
{"formula": "Cu2O", "space_group": "Pn-3m", "property": "a dopant's or impurity's charge states, levels and formation energy", "of": {"defect": "Y on Cu's site"}, "series": ["Guests on Cu's site in Cu2O (Pn-3m)", "Y on Cu's site in different crystals"], "results": {"r²SCAN": {"method": {"name": "r²SCAN supercell at one k-point, searched from several starting structures in PBEsol, corrected for its size, and set against HSE06's band edges, with the energies of the states that are stable or nearly so from a larger supercell of 120 atoms", "program": "VASP 6.6.1 for the supercells and the alignment of the band edges, and our DFT code for the host's permittivities, gap in HSE06 and competing phases, with our own scripts for the search, the relaxations and the size correction", "known_error": "As it's run here, against 16 measured levels of s and p elements on a site (12 in Si or Ge), this method was 0.09 eV off on average, or 7% of the gap (34% at worst), where guessing mid-gap is 31% off. That passed our mark. It gave no value for 2 more. The tests of the method as it's run here weren't blind: the calculation, and our rules for which values count, were refined after results on those cases had been seen, though nothing was fitted to them. Formation energies were checked only for 8 interstitial 3d metals in Si, and were 0.43 eV (16%) from measured ones on average, and mostly too low.", "formation_energies": "They are VASP's, all raised by 0.08 eV, which is our DFT code's difference from it on single points at a charge of +2, each with its own elements. That is because VASP's PAW files here are lighter."}, "values": {"host_band_gap_in_HSE06_eV": 2.03, "stable_charges": [2, 1], "further_charges_may_be_stable": true, "transition_levels": [{"charges": "+2/+1", "above_valence_band_eV": null, "below_conduction_band_eV": null}], "formation_energy_with_fermi_level_at_valence_band_top_eV": {"+2": 1.97, "+1": null}, "formation_energy_with_fermi_level_in_mid_gap_eV": 4.0, "growth_for_these_energies": {"favours_the_defect": "most", "chemical_potentials_from_elements_at_0_K_eV": {"Y": -7.33, "Cu": 0.0}, "in_equilibrium_with": ["the phases into which the crystal would decompose, in its place", "elemental Cu", "solid CuO from the Materials Project", "solid Y₂O₃ from the Materials Project"]}}, "bader_charges": {"method": "Bader's partition of r²SCAN's density in our DFT code, on VASP's structures and spins, in units of e. They are usually much smaller than formal charges.", "by_the_cell's_charge": {"+2": {"guest": 2.1, "atom_that_it_replaces": 0.57, "nearest_neighbours": [{"element": "O", "count": 4, "mean_charge": -1.21, "in_the_perfect_crystal": -1.15}]}}}, "second_code": {"method": "Our DFT code repeated the stable states in r²SCAN as single points on VASP's structures and spins, with its own PAW files and its own energies of the elements. It then searched each for a lower electronic state, with the spin free and the atoms held. The structures, the band edges, any change in a larger supercell and any hydrogen-like estimate are taken from the first calculation, so those aren't checked.", "formation_energy_from_the_elements_in_mid_gap": {"VASP_eV": -3.42, "dft_eV": -3.33, "difference_as_percent": 2.5}, "search_by_charge": {"+2": "It found no state more than 0.05 eV lower."}}}, "HSE06": {"method": {"name": "HSE06 supercell at one k-point, with the atoms relaxed from where r²SCAN left them after a search in PBEsol, and corrected for its size, with r²SCAN's changes of energy in a larger supercell of 120 atoms", "program": "Our DFT code, after the semilocal runs in VASP 6.6.1, with our own scripts for the search, the relaxations and the size correction", "known_error": "As it's run here, against 18 measured levels of s and p elements on a site (13 in Si or Ge), this method was 0.08 eV off on average, or 9% of the gap (36% at worst), and mostly too high, where guessing mid-gap is 32% off. That passed our mark. The tests of the method as it's run here weren't blind: the calculation, and our rules for which values count, were refined after results on those cases had been seen, though nothing was fitted to them."}, "values": {"host_band_gap_eV": 2.03, "stable_charges": [2, 1, 0], "further_charges_may_be_stable": true, "transition_levels": [{"charges": "+2/+1", "above_valence_band_eV": 1.26, "below_conduction_band_eV": 0.78, "doubt": "One of its states may have a widely spread carrier, so it is less sure"}, {"charges": "+1/0", "above_valence_band_eV": null, "below_conduction_band_eV": null}]}}, "DD-RSH-CAM": {"method": {"name": "DD-RSH-CAM supercell at one k-point, with the atoms relaxed from where r²SCAN left them after a search in PBEsol, and corrected for its size, with r²SCAN's changes of energy in a larger supercell of 120 atoms", "program": "Our DFT code, after the semilocal runs in VASP 6.6.1, with our own scripts for the search, the relaxations and the size correction", "known_error": "As it's run here, against 16 measured levels of s and p elements on a site (13 in Si or Ge), this method was 0.10 eV off on average, or 10% of the gap (42% at worst), and mostly too high, where guessing mid-gap is 31% off. That passed our mark. It gave no value for 2 more. The tests of the method as it's run here weren't blind: the calculation, and our rules for which values count, were refined after results on those cases had been seen, though nothing was fitted to them."}, "values": {"host_band_gap_eV": 2.34, "stable_charges": null, "transition_levels": [{"charges": "+2/+1", "above_valence_band_eV": null, "below_conduction_band_eV": null}, {"charges": "+1/0", "above_valence_band_eV": null, "below_conduction_band_eV": null}]}}}, "agreement": "The functionals r²SCAN and HSE06 agree that this defect can turn positive (a donor level), but not on its charges: in r²SCAN it is stable at a charge of +2 and +1; in HSE06 at +2, +1 and 0. A level counts here however deep it is, and needn't dope the crystal. In r²SCAN a state at a disputed charge isn't counted, so that difference may not be real. Further charges may be stable in each. The defect has no settled list of charges in DD-RSH-CAM. No level has a value in two of them. Levels that aren't settled in r²SCAN, HSE06 and DD-RSH-CAM are left out of this comparison, and may differ more. These results aren't independent: the hybrids start from r²SCAN's structures and spins, or from each other's, and try no other charge, and r²SCAN takes HSE06's band edges.", "formation_energy_from_the_elements_in_mid_gap": {"about": "The guest comes from its element at 0 K, and any atom that it replaces returns to its own, so no compound limits their chemical potentials. The Fermi level is in the middle of HSE06's gap, and each method has its own lowest charge there. The elements have r²SCAN's structures and magnetic orders in each method, but for weak moments and moves worth under 0.05 eV, and any change that r²SCAN found in a larger supercell is added in each. Unless it's noted otherwise, the r²SCAN and rev-vdW-DF2 values are VASP's, shifted by our DFT code's difference from it on single points in r²SCAN. The HSE06 value comes from the same code and supercells as its levels, with no dispersion forces. The rev-vdW-DF2 value comes from single points in VASP on r²SCAN's structures and spins, at each charge within 0.5 eV of the lowest in r²SCAN. HSE06's and rev-vdW-DF2's formation energies haven't been checked against measurements. HSE06's value rests on elemental Y, and a hybrid is poorly suited to a metal with partly filled d bands.", "r²SCAN": {"program": "VASP, shifted towards our DFT code", "charge": 2, "energy_eV": -3.33}, "HSE06": {"program": "our DFT code", "charge": 2, "energy_eV": -2.57, "by_charge_with_fermi_level_at_valence_band_top_eV": {"+2": -4.61, "+1": -3.35}}, "rev-vdW-DF2": {"program": "VASP, shifted towards our DFT code", "charge": 2, "energy_eV": -3.14}, "agreement": {"on_the_sign": "they agree", "spread_eV": 0.76, "spread_as_percent_of_the_mean_size": 25}}, "explaining_quantities": {"about": "These are for the first supercell, and the charges that came out stable, except those whose energy is only an estimate. Each functional relaxes from the last one's structure, and stops once it's predicted to gain under 8 meV more (16 in r²SCAN, after its first step), so distances may be a few hundredths of an Å off its own minimum, or still the last one's. One k-point can split bonds that should be equal, by as much as 6% for a soft centre in a narrow gap, and so a splitting of that size doesn't show a real distortion. A guest's move off its site may be false too. Orbitals are Kohn–Sham ones at the supercell's one k-point, which misses the band edges, and count from that functional's own valence-band top with no correction for the cell's charge, so they aren't transition levels. The nearest atoms needn't all be bonded.", "host_band_edges_on_r²SCAN's_structure_with_the_mean_potentials_aligned": {"r²SCAN": {"valence_band_top_eV": 0.0, "conduction_band_bottom_eV": 0.79}, "HSE06": {"valence_band_top_eV": -0.82, "conduction_band_bottom_eV": 1.21}}, "host_static_permittivity_in_r²SCAN_principal_values": [9.2, 9.2, 9.2], "r²SCAN": {"moments_and_shares": "within VASP's atomic spheres", "nearest_atoms_of_the_replaced_atom_Å": {"O": [1.84, 1.84]}, "by_charge": {"+2": {"no_atom_moved_in_this_functional": true, "nearest_atoms_Å": {"O": [2.15, 2.15, 2.28, 2.29]}, "guest_off_its_site_Å": 1.1, "largest_move_of_a_host_atom_Å": 0.95, "the_cell's_moment_μB": 0, "highest_filled_orbital": {"eV": -0.19, "percent_on_the_guest": 0}, "lowest_empty_orbital": {"eV": 0.88, "percent_on_the_guest": 3}}}}, "HSE06": {"moments_and_shares": "Hirshfeld's and Voronoi's, in our DFT code", "nearest_atoms_of_the_replaced_atom_Å": {"O": [1.84, 1.84]}, "by_charge": {"+2": {"nearest_atoms_Å": {"O": [2.14, 2.15, 2.28, 2.29]}, "guest_off_its_site_Å": 1.12, "largest_move_of_a_host_atom_Å": 0.94, "the_cell's_moment_μB": 0, "highest_filled_orbital": {"eV": -0.17, "percent_on_the_guest": 0}, "lowest_empty_orbital": {"eV": 2.06, "percent_on_the_guest": 3}}, "+1": {"nearest_atoms_Å": {"O": [2.15, 2.16, 2.26, 2.27]}, "guest_off_its_site_Å": 1.06, "largest_move_of_a_host_atom_Å": 0.92, "the_cell's_moment_μB": 1, "moment_on_the_guest_μB": 0.04, "highest_filled_orbital": {"eV": 1.31, "percent_on_the_guest": 3}, "lowest_empty_orbital": {"eV": 2.06, "percent_on_the_guest": 4}}}}, "DD-RSH-CAM": {"moments_and_shares": "Hirshfeld's and Voronoi's, in our DFT code", "nearest_atoms_of_the_replaced_atom_Å": {"O": [1.84, 1.84]}, "by_charge": {"+2": {"is_settled": false, "nearest_atoms_Å": {"O": [2.14, 2.14, 2.26, 2.26]}, "guest_off_its_site_Å": 1.15, "largest_move_of_a_host_atom_Å": 0.96, "the_cell's_moment_μB": 0, "highest_filled_orbital": {"eV": -0.08, "percent_on_the_guest": 0}, "lowest_empty_orbital": {"eV": 2.44, "percent_on_the_guest": 3}}, "+1": {"is_settled": false, "nearest_atoms_Å": {"O": [2.13, 2.14, 2.24, 2.25]}, "guest_off_its_site_Å": 1.03, "largest_move_of_a_host_atom_Å": 0.89, "the_cell's_moment_μB": 1, "moment_on_the_guest_μB": 0.01, "highest_filled_orbital": {"eV": 1.54, "percent_on_the_guest": 2}, "lowest_empty_orbital": {"eV": 2.98, "percent_on_the_guest": 4}}}}}, "structure": {"host": {"relaxed_in": "r²SCAN", "relaxed_by": "our DFT code", "origin_choice": 2, "cell": {"a": 4.247}, "sites": [["Cu", "4b", 0, 0, 0], ["O", "2a", 0.25, 0.25, 0.25]], "starting_structure": "a measured one from the Crystallography Open Database"}, "defect_in_r²SCAN": {"supercell_vectors_Å": [[0.0, -4.247, -8.493], [-8.493, 0.0, 4.247], [-4.247, 8.493, 0.0]], "the_16_nearest_atoms_from_the_guest_by_charge_Å": {"+2": [["O", 1.07, 1.82, 0.43], ["O", -1.09, -0.35, -1.82], ["O", 0.98, -2.05, 0.22], ["O", -0.95, -0.24, 2.07], ["Cu", 0.0, -2.04, 2.0], ["Cu", -2.37, 0.88, 1.48], ["Cu", -2.33, -1.49, -1.0], ["Cu", 2.34, 0.96, 1.5], ["Cu", 2.44, -1.44, -0.83], ["Cu", -0.08, -1.4, -2.97], ["Cu", -0.02, 3.01, 1.33], ["Cu", 0.02, -3.36, -0.72], ["Cu", 0.01, 0.72, 3.37], ["Cu", 2.09, 2.89, -0.65], ["Cu", -2.13, 0.72, -2.89], ["Cu", 2.15, 0.76, -2.98]]}}}, "notes": {"on all the methods": ["Charges from +2 to 0 were calculated, in a supercell of 54 atoms whose images lie 9.5 Å apart. There, at one mean-value k-point, away from Γ, VASP relaxed 38 defect structures with PBEsol, and then, with r²SCAN, the best at each charge that the defect held. A relaxation stops, often at its first step in the second functional, once it is predicted to gain under 4 meV more in the first or 8 meV in the second (16 after its first step), and that gain is counted. One that runs out of steps may have up to 50 meV left. The size correction (after Kumagai and Oba) uses a static permittivity of 9.2. Of the structures in PBEsol, 24 began from random distortions, at charges of +2 and +1, and twelve of these came to no usable end. Where PBEsol left other forms near the best there, the lowest few were relaxed in r²SCAN too. Last, three in PBEsol began from the best structure of a nearby charge. That stage found no clearly lower state that is counted.", "Only the nearest neighbours are listed, so longer bonds may be left out.", "Every value leaves out spin–orbit coupling, which in r²SCAN narrows the host's gap by 0.09 eV (11%).", "The host was relaxed with its symmetry kept. On a coarser k-mesh that both codes took, VASP's gap with the supercell's PAW files differs from our DFT code's in HSE06 by +0.007 eV (+0.4%), and in DD-RSH-CAM by +0.018 eV (+0.8%).", "DD-RSH-CAM's share of exact exchange comes from the electronic permittivity in r²SCAN, and wasn't made self-consistent. Fitted to the screening in the random-phase approximation on r²SCAN's bands, its inverse range is 1.37 Å⁻¹.", "The search can still miss a lower structure. In 91 settled defects of a random sample, twelve further random starting structures at each charge that they held lowered the least energy at some Fermi level by over 0.1 eV in 11, in r²SCAN's first supercell. The median of those falls was 0.4 eV (17% of the gap), and the largest 1.9 eV. Counting unstable charges too, 27 of 424 states fell by over 0.1 eV. This record's values include no such further random structures.", "To scale any error here, 0.1 eV is 4.9% of this crystal's gap in HSE06. The tests and other runs of ours that the methods' notes cite mostly used earlier builds of the programs."], "on r²SCAN": ["Aligned by the mean electrostatic potential, HSE06's valence-band top lies 0.82 eV below r²SCAN's, and its conduction-band bottom 0.42 eV above r²SCAN's, whose gap is 0.79 eV with the supercell's settings. Unless it is said below, a deep level stays put while those edges move, so its depth changes by that edge's shift.", "With r²SCAN, VASP also relaxed the states that are stable or nearly so in a larger supercell, of 120 atoms whose images lie 12.7 Å apart, and corrected them likewise. That changed their energies by +0.01 eV at +2. The results include those changes, while the structures are the first cell's. Any other charge takes the change of the nearest one that was repeated. Counting from the valence-band top, the first cell alone gave (+2/+1) not settled; (+1/0) not settled.", "The level (+2/+1) isn't settled: at a charge of +1, no state was found that holds its electron, but with a calculated band mass of 0.92 free-electron masses that would be bound too tightly for a hydrogen-like model. It isn't known whether the defect can turn negative.", "At a charge of +2, it has 4 O at 2.15 to 2.29 Å, where Cu had 2 O at 1.84 Å, and lies 1.1 Å off the site, and one Cu atom has moved 1.0 Å away from the defect's site.", "These energies put the crystal 34 meV per atom above its competing phases of other formulas, so it is taken as level with them, which narrows the chemical potentials' range or fixes them.", "These further numbers aren't settled. By r²SCAN's own states, at +2, +1 and 0, (+2/+1) lies 0.17 eV inside the conduction band, and (+1/0) lies 0.46 eV inside the conduction band. A carrier in a wide orbital is counted from its band edge there, and moves with it from r²SCAN to HSE06. The energy of so spread an electron depends on the cell. At its one k-point, the perfect crystal's lowest empty level lies 0.35 eV above the conduction-band bottom.", "Whether a charge more negative than +1 is stable isn't known, since that turns on an energy that this method can't give.", "These numbers aren't settled, and are only for information. With the Fermi level at the valence-band top, the formation energy came out at 3.75 eV or less at a charge of +1 and 5.63 eV or less at 0. A bound isn't a run's energy, but that of the next charge with a weakly bound carrier added.", "O₂ is taken as no richer than at 1000 K and 1 bar, and all else is at 0 K.", "The supercell's shape and volume were held, and the strain around this Y reaches its images, so the formation energies may be too high or too low.", "Where Y has a partly filled d shell, its levels are less sure, since r²SCAN misplaces such a shell.", "The chemical potentials rest on energies at 0 K in r²SCAN, by our DFT code, of the elements, the host and any competing phases, each relaxed within its symmetry and searched for lower magnetic states in small cells. Those phases were picked from lists of known and predicted crystals by earlier calculations and learned potentials' estimates, so one may have been missed. Unmeasured cells that seem to be only the host with a little of the guest weren't counted."], "on HSE06": ["Our DFT code then relaxed the perfect cell and four of the defect's structures in HSE06, on the same lattice. The perfect cell's atoms hardly moved. The valence-band top is the perfect cell's highest level, moved by HSE06's step from its k-point to the true top, and the gap of 2.0 eV is HSE06's by our DFT code.", "A carrier that is widely spread in r²SCAN isn't shown to be localised in the hybrid. Such an electron's level is less sure.", "At each structure's end our DFT code searched for a lower electronic state, with the net spin free. The atoms were held in that search, so it can miss a state that is lower only once they have moved. For the states that count it found none more than 0.03 eV lower.", "With r²SCAN, VASP also relaxed the states that are stable or nearly so in a larger supercell, of 120 atoms whose images lie 12.7 Å apart, and corrected them likewise. That changed their energies by +0.01 eV at +2. HSE06 wasn't run in that cell, and its energies at those charges are given the same changes. Any other charge takes the change of the nearest one that was repeated.", "As the Fermi level rises through the gap, the defect's charge goes from +2 to +1, then 0. (+2/+1) lies 1.26 eV above the valence-band top and 0.78 eV below the conduction-band bottom. (+1/0) isn't settled: at a charge of 0, a further electron may well be held like the one before it, but this method can't show by how much. It isn't known whether the defect can turn negative.", "Counting from the valence-band top, the study from r²SCAN's energies, in the same gap, has (+2/+1) not settled; (+1/0) not settled. Not all of that study's levels are settled.", "At a charge of +2, it has 4 O at 2.14 to 2.29 Å, where Cu had 2 O at 1.84 Å, and lies 1.1 Å off the site, and one Cu atom has moved 0.9 Å away from the defect's site. At a charge of +1, with one unpaired electron and 35% of the atoms' spin on three Cu, it has 4 O at 2.15 to 2.27 Å, where Cu had 2 O at 1.84 Å, and lies 1.1 Å off the site, and one Cu atom has moved 0.9 Å away from the defect's site.", "At a charge of 0 it can rearrange, but the best such structure that was found misses being stable by 0.66 eV where it comes nearest: it has 2 O at 2.14 Å, where Cu had 2 O at 1.84 Å.", "The defect's own relaxation in HSE06 gained 0.07 eV at +2, 0.11 eV at +1 and 0.05 eV at 0.", "The following capture's numbers are only for information, and aren't settled, since a carrier has a wide orbital, which so small a cell confines. At a charge of +1 the defect can capture a hole from the valence-band top, which frees 1.26 eV. The atoms then move, by 2.9 amu^½ Å in mass-weighted distance, and give 0.19 eV to phonons, so the emission peaks at 1.06 eV. Of that relaxation, 0.06 eV is the correction for the cell's size, mostly for the ions' polarisation beyond it. The motion and its forces are only those within the cell. By the forces that set off that motion, the phonons' mean energy is 47 meV, and so the Huang–Rhys factor is 4.1. That makes the band 0.23 eV wide at half its height in the cold, and 0.27 eV at 300 K. The two states' parabolas cross 1.4 eV up, which is the classical barrier to capture without light. Any error in HSE06's gap passes into these energies.", "These further numbers aren't settled. By HSE06's own states, at +2, +1 and 0, (+1/0) lies 0.51 eV inside the conduction band."], "on DD-RSH-CAM": ["Our DFT code then relaxed the perfect cell and four of the defect's structures in DD-RSH-CAM, on the same lattice. The perfect cell's atoms hardly moved. The valence-band top is the perfect cell's highest level, moved by DD-RSH-CAM's step from its k-point to the true top, and the gap of 2.3 eV is DD-RSH-CAM's by our DFT code. DD-RSH-CAM's share of exact exchange falls from 100% at short range to 12% at long range, which is the inverse of the crystal's electronic permittivity, and is half way between at 0.3 Å. In our tests DD-RSH-CAM gives Cu₂O its measured gap, but makes those of CuCl, CuBr and CuI 0.5 to 0.8 eV too wide.", "A carrier that is widely spread in r²SCAN isn't shown to be localised in the hybrid. Such an electron's level is less sure.", "At each structure's end our DFT code searched for a lower electronic state, with the net spin held, since that search didn't finish in the perfect cell. The atoms were held in that search, so it can miss a state that is lower only once they have moved. For the states that count it found none more than 0.03 eV lower.", "With r²SCAN, VASP also relaxed the states that are stable or nearly so in a larger supercell, of 120 atoms whose images lie 12.7 Å apart, and corrected them likewise. That changed their energies by +0.01 eV at +2. DD-RSH-CAM wasn't run in that cell, and its energies at those charges are given the same changes. Any other charge takes the change of the nearest one that was repeated.", "As the Fermi level rises through the gap, the defect's charge seems to go from +2 to +1, then 0. (+2/+1) isn't settled, and came out 1.19 eV above the valence-band top and 1.15 eV below the conduction-band bottom. (+1/0) isn't settled: at a charge of 0, a further electron may well be held like the one before it, but this method can't show by how much. It isn't known whether the defect can turn negative.", "Counting from the valence-band top, the study from r²SCAN's energies, in HSE06's gap of 2.0 eV, has (+2/+1) not settled; (+1/0) not settled. Not all of that study's levels are settled.", "At a charge of +2, it has 4 O at 2.14 to 2.26 Å, where Cu had 2 O at 1.84 Å, and lies 1.2 Å off the site, and one Cu atom has moved 1.0 Å away from the defect's site. At a charge of +1, with one unpaired electron, it has 4 O at 2.13 to 2.25 Å, where Cu had 2 O at 1.84 Å, and lies 1.0 Å off the site, and one Cu atom has moved 0.9 Å away from the defect's site.", "The defect's own relaxation in DD-RSH-CAM gained 0.15 eV at +2, 0.23 eV at +1 and 0.07 eV at 0.", "The following capture's numbers are only for information, and aren't settled, since its level isn't. At a charge of +1 the defect can capture a hole from the valence-band top, which frees 1.19 eV. The atoms then move, by 3.4 amu^½ Å in mass-weighted distance, and give 0.29 eV to phonons, so the emission peaks at 0.90 eV. Of that relaxation, 0.07 eV is the correction for the cell's size, mostly for the ions' polarisation beyond it. The motion and its forces are only those within the cell. By the forces that set off that motion, the phonons' mean energy is 45 meV, and so the Huang–Rhys factor is 6.3. That makes the band 0.27 eV wide at half its height in the cold, and 0.32 eV at 300 K. The two states' parabolas cross 0.71 eV up, which is the classical barrier to capture without light. Any error in DD-RSH-CAM's gap passes into these energies.", "These further numbers aren't settled. By DD-RSH-CAM's own states, at +2, +1 and 0, (+1/0) lies 1.00 eV inside the conduction band."]}, "run_times": ["HSE06 single point, with a search for lower states, in our DFT code, 2 runs (54 atoms): 365 to 450 s each on 8 vCPUs (AMD EPYC, Intel Xeon).", "HSE06 relaxation, with a search for lower states, in our DFT code, 6 runs (54 atoms): 210 to 4,471 s each on 8 vCPUs (AMD EPYC, Intel Xeon).", "HSE06 band edges of the host in our DFT code (6 atoms): 7 s on 16 vCPUs (AMD EPYC).", "DD-RSH-CAM single point, with a search for lower states, in our DFT code, 2 runs (54 atoms): 221 to 2,666 s each on 8 vCPUs (AMD EPYC, Intel Xeon).", "DD-RSH-CAM relaxation, with a search for lower states, in our DFT code, 6 runs (54 atoms): 328 to 2,474 s each on 8 vCPUs (AMD EPYC, Intel Xeon).", "DD-RSH-CAM band edges of the host in our DFT code (6 atoms): 8 s on 16 vCPUs (AMD EPYC).", "HSE06 single point of a reference in our DFT code, 2 runs (1 to 2 atoms): 32 to 38 s each on 8 vCPUs (AMD EPYC).", "r²SCAN single point, with a search for lower states, in our DFT code, 2 runs (54 atoms): 33 to 72 s each on 8 vCPUs (AMD EPYC, Intel Xeon).", "r²SCAN single point of a reference in our DFT code, 2 runs (1 to 2 atoms): 4 to 11 s each on 8 vCPUs (AMD EPYC, Intel Xeon)."]}